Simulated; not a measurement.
{"formula": "CsNbB2O6", "space_group": "Pmn2_1", "property": "the gap and the moments in a hybrid functional", "method": {"name": "a hybrid functional, starting from the crystal as relaxed in r²SCAN", "program": "dft", "settings": {"hybrid": "PBE0"}, "run_in": "PBE0", "as_run": ["The DFT code calculated the crystal as relaxed in r²SCAN, with no atom moved, in PBE0, which has 25% exact exchange at every range, with the rest of exchange and correlation from PBE."], "in_general": "Bands and any moments are made self-consistent in the hybrid from the ground state's magnetic order, with atoms held and without spin–orbit coupling. The less a crystal screens, the more exact exchange it needs. In our tests against 125 nonmagnetic solids' measured gaps, HSE06 was mostly nearer where PBE0 gave under 5 eV, which averaged 0.5 too wide. PBE0 was nearer above. Beyond 6.5 eV both fell short. The DFT code gives the levels and the moments, and our own scripts find the band edges among them."}, "notes": ["The DFT code calculated the crystal as relaxed in r²SCAN, with no atom moved, in PBE0, which has 25% exact exchange at every range, with the rest of exchange and correlation from PBE."], "values": {"band_gap_by_PBE0_in_eV": 5.58}, "structure": {"cell": {"a": 7.579, "b": 3.996, "c": 9.766}, "sites": [["Cs", "2a", 0, 0.0305, 0], ["Nb", "2a", 0, 0.3859, 0.3897], ["B", "4b", 0.1632, 0.5111, 0.678], ["O", "2a", 0, 0.5346, 0.7439], ["O", "2a", 0, 0.937, 0.3889], ["O", "4b", 0.1765, 0.4408, 0.5429], ["O", "4b", 0.191, 0.4346, 0.2551]], "relaxed_in": "r²SCAN", "starting_structure": "a measured one from the Crystallography Open Database"}, "notes_on_the_results": {"notes": ["Band gap (PBE0): 5.58 eV, indirect, from the zone-boundary point k = (0, 0.5, 0) to Γ. The least direct gap is 5.85 eV, at Γ. r²SCAN's own gap is 3.81 eV, and its least direct gap is 4.00 eV. Here k is in the reciprocal axes of the conventional cell."]}, "run_times": {"this_calculation": ["PBE0 single point with band energies (20 atoms, 20 k-points, bands at 7 k-points): 43 s on 16 vCPUs (AMD EPYC)."]}}